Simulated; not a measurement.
{"formula": "Ba6Mo3O14", "space_group": "P3", "property": "a calculation that gave no result", "of": {"calculation": "a slab", "settings": {"faces": 3, "most_electrons": 3000, "hybrid_electrons": 1650, "states": true, "thickness": 12, "hybrid": true}, "face": "(1 0 -1 1)", "cut": "1 of 2"}, "method": {"name": "a slab, for the crystal as relaxed in r²SCAN+U (U = 2.7 eV on Mo)", "program": "dft"}, "notes": ["The remaining notes are on the crystal's structure and ground state.", "The gap in r²SCAN+U may be too narrow, but a U on Mo or W can also open a gap in a crystal that is really a metal.", "r²SCAN+U can choose the wrong magnetic order, or give one to a crystal that really has none."], "caution": "Some of these results are doubtful; see the notes after them.", "structure": {"cell": {"a": 9.783, "c": 5.071}, "sites": [["Ba", "3d", 0.0044, 0.4312, 0], ["Ba", "3d", 0.3286, 0.2317, 0.5405], ["Mo", "1a", 0, 0, 0.0934], ["Mo", "1b", "1/3", "2/3", 0.5609], ["Mo", "1c", "2/3", "1/3", 0.2677], ["O", "1a", 0, 0, 0.7437], ["O", "1b", "1/3", "2/3", 0.212], ["O", "3d", 0.0597, 0.1917, 0.213], ["O", "3d", 0.2009, 0.7247, 0.685], ["O", "3d", 0.4618, 0.2741, 0.0516], ["O", "3d", 0.523, 0.1281, 0.4831]], "relaxed_in": "r²SCAN+U (U = 2.7 eV on Mo)", "starting_structure": "a calculated one from the Alexandria database"}, "ground_state": {"method": "r²SCAN+U", "program": "dft", "energy_above_hull_meV_per_atom": 94, "magnetic_order": "antiferromagnetic", "kind_of_order_is_decided_in_this_method": false}, "notes_on_the_results": {"notes": ["Those differ slightly, which adds to the error of any difference between the runs, and can by itself fail a check.", "The slab of (1 0 -1 1) gave no values. A run needed more time or memory than it was given.", "The remaining notes are on the crystal's structure and ground state.", "Started from a learned potential's guess instead, DFT relaxes the crystal into another form, with space group P1 and 18.38 Å³ per atom, which is 5 meV per atom lower."]}, "run_times": {"this_calculation": ["The learned potential PET-OMat, first guess at the structure, which DFT may not use (46 atoms): 17 s on 4 vCPUs (AMD EPYC).", "The learned potential PET-OMat, screening and relaxations of candidate slabs, 6 runs: from 14 s (at most 96 atoms) to 15 min (at most 200 atoms, 8 faces) on 16 vCPUs (AMD EPYC), summing to 39 min.", "r²SCAN+U single point, 3 runs (spin-polarised, cell with vacuum): from 47 min (138 atoms, 9 k-points) to 3.0 h (230 atoms, 6 k-points) on 32 vCPUs, summing to 5.3 h.", "r²SCAN+U single point, 10 runs (spin-polarised): from 22 s (46 atoms, 18 k-points) to 5.2 min (138 atoms, 6 k-points, cell with vacuum) on 16 vCPUs (AMD EPYC), summing to 23 min.", "r²SCAN+U single point, 2 runs (spin-polarised, cell with vacuum): 18 min (230 atoms, 6 k-points) and 60 min (138 atoms, 36 k-points) on 32 vCPUs (AMD EPYC).", "r²SCAN+U relaxation in a fixed cell, 5 runs (spin-polarised): from 2.4 min (46 atoms, 20 k-points, 9 steps) to 8.9 min (138 atoms, 4 k-points, cell with vacuum, 7 steps) on 16 vCPUs (AMD EPYC), summing to 24 min.", "r²SCAN+U relaxation in a fixed cell, 2 runs (spin-polarised, cell with vacuum): 17 min (138 atoms, 2 k-points, 15 steps) and 21 min (230 atoms, 6 k-points, 10 steps) on 32 vCPUs (AMD EPYC).", "r²SCAN+U single point with band energies, 2 runs (spin-polarised): 14 s (46 atoms, 12 k-points, bands at 1 k-point) and 11 min (138 atoms, 6 k-points, bands at 14 k-points, cell with vacuum) on 16 vCPUs (AMD EPYC).", "r²SCAN+U single point with band energies (230 atoms, 6 k-points, bands at 14 k-points, spin-polarised, cell with vacuum): 31 min on 32 vCPUs (AMD EPYC).", "r²SCAN+U single point, unfinished (230 atoms, 18 k-points, spin-polarised, cell with vacuum): 73 min on 32 vCPUs (Intel Xeon).", "r²SCAN+U single point, with its SCF unconverged, 5 runs (230 atoms, spin-polarised, cell with vacuum): from 51 min (4 k-points) to 9.1 h (6 k-points) on 32 vCPUs, summing to 18 h.", "r²SCAN+U single point, out of memory, 3 runs (230 atoms, spin-polarised, cell with vacuum): from 40 s (6 k-points) to 44 s (4 k-points) on 32 vCPUs (Intel Xeon), summing to 2.1 min.", "r²SCAN+U relaxation in a fixed cell, unconverged (230 atoms, 6 k-points, spin-polarised, cell with vacuum, 51 steps): 3.7 h on 32 vCPUs (Intel Xeon).", "HSE06 single point with band energies, 2 runs (46 atoms, 12 k-points, bands at 4 k-points, spin-polarised): 2.5 to 3.0 min each on 32 vCPUs (AMD EPYC).", "PBEsol+U single point, 2 runs (46 atoms, 3 k-points, spin-polarised): 14 to 22 s each on 4 vCPUs (AMD EPYC).", "PBEsol+U search for the lowest filling of the orbitals (46 atoms, 3 k-points, spin-polarised, light settings): 2.6 min on 4 vCPUs (AMD EPYC).", "Together these used 1029 vCPU-hours."]}}